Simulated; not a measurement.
{"fragment": "SiH3N(CH3)2", "formula": "SiC2H9N", "face": "Mo(110)", "about": "Part of a network of reactions for the thermal atomic layer deposition of Mo on itself. The slab was cut from the crystal at rev-vdW-DF2's lattice (a = 3.149 Å), and is 6.7 Å thick, with its lowest 50% of atoms held. In rev-vdW-DF2's tests of this slab with Cl, CO and an adatom, a finer k-mesh than the energies' moved an energy of adsorption by up to 0.03 eV (1.5%), a wider cell (where the site was the same) by 0.02 eV (0.8%), and more held layers by 0.02 eV (0.9%), where the percentages are of those energies' mean size. ", "method": "Plane-wave PAW DFT. rev-vdW-DF2 made the structures and vibrations, from starts that learned potentials proposed, and r²SCAN+rVV10, optB88-vdW and RPBE are single points on those structures. optB88-vdW is close kin to rev-vdW-DF2, so their agreement shows little, and RPBE has no dispersion, so it binds large fragments too weakly. A star marks what is adsorbed. Each fragment is alone in its cell on a clean face, where a film that grows is crowded and rough. Energies are electronic, with no zero-point energy unless they say so. The slab is Mo64, with its lowest 32 atoms held, in a cell of 1.12 nm² by 25 Å, with a dipole correction. Its k-mesh is 2×2 shifted for structures and 3×3 for energies, which are extrapolated from a Gaussian smearing of 0.2 eV. Each energy had a search for lower electronic states. rev-vdW-DF2's also tested for a magnet, and the other methods have spin only where it found one. Free molecules and solids were relaxed in rev-vdW-DF2 too, in cells and meshes of their own, and each method has one cutoff for them and the slab. Atoms count as bonded within 1.22 times the sum of their covalent radii plus 0.1 Å, and hollows of different stacking aren't told apart. Wavenumbers are with the slab held still, so by the reduced mass the stretch of a bond to one of its atoms is too low, by up to about half where that atom is much the lighter.", "search": "The learned potential PET-MAD relaxed 112 starts, which were made by bringing the free molecule down onto the face, and as that could put its centre on the slab, 48 more that were docked. It then tried 64 changes to the lowest. Another learned potential relaxed 144 more starts. DFT relaxed 2 of the proposed structures.", "known_errors": ["Against 9 binding energies of H, O and small molecules on Ru, Rh and Ir, derived from measurements, the mean absolute error was 0.33 eV (29% of the mean size) in rev-vdW-DF2, 0.49 (43%) in r²SCAN+rVV10, 0.33 (29%) in optB88-vdW and 0.29 (25%) in RPBE. In rev-vdW-DF2, all of them were too strong. RPBE's error is mostly that of NH₃ and two alkanes, which it binds too weakly or not at all. In rev-vdW-DF2, 7 differences between them of over 0.2 eV (0.61 on average) were 25% off, and 100% had the right sign. So rev-vdW-DF2 missed our pass mark (0.2 eV and 25%, with differences under 50% off and 85% right in sign). Trends between faces are barely tested. No measured case had a halogen, a precursor or a large ligand, or was on Mo or a compound.", "A random 75 early fragments were searched again, about three times as hard and from another seed. In rev-vdW-DF2 that found a state over 0.1 eV lower (3% of a mean formation energy) in 6 of them, by at most 0.8 eV. The larger ones among them had had about 50 to 65 starts on PET-MAD, where later ones have 112."], "first_starts_that_became_something_else_on_PET-MAD": {"SiH2N(CH3)2* + H*": 53, "SiN(CH3)2* + 3 H*": 16, "SiHN(CH3)2* + 2 H*": 13}, "adsorption_energy_eV": {"reaction": "SiH3N(CH3)2(g) → SiH3N(CH3)2*", "rev-vdW-DF2": -3.0, "r²SCAN+rVV10": -3.34, "optB88-vdW": -2.87, "RPBE": -1.75, "range": "1.59 eV, 58% of their mean size (0.47 eV without RPBE)", "signs": "agree"}, "formation_energy_eV": {"reaction": "2 CH4(g) + NH3(g) + SiH4(g) → SiH3N(CH3)2* + 3 H2(g)", "rev-vdW-DF2": -1.38, "r²SCAN+rVV10": -1.49, "optB88-vdW": -1.29, "RPBE": 0.38, "range": "1.87 eV, 165% of their mean size (0.20 eV without RPBE)", "signs": "differ, but only by RPBE's"}, "desorption": {"about": "Whole, by detailed balance with an ideal gas, assuming that every collision sticks with no barrier, on 15 sites a nm². It may react sooner. The adsorbate's atoms vibrate harmonically on a rigid slab, with imaginary modes and those under 50 cm⁻¹ raised to that, which understates the entropy of what is loosely bound.", "°C": [200, 300, 400], "rev-vdW-DF2_zero_point_change_on_adsorbing_eV": -0.0, "free_energy_of_adsorption_at_10_Pa_eV": {"rev-vdW-DF2": [-1.58, -1.28, -0.98], "r²SCAN+rVV10": [-1.92, -1.62, -1.32], "optB88-vdW": [-1.45, -1.15, -0.85], "RPBE": [-0.33, -0.03, 0.27]}, "log10_rate_constant_per_s": {"rev-vdW-DF2": [-12.8, -7.3, -3.5], "r²SCAN+rVV10": [-16.5, -10.3, -6.0], "optB88-vdW": [-11.4, -6.2, -2.5], "RPBE": [0.5, 3.7, 5.9], "range": [17.0, 14.0, 11.9], "range_without_RPBE": [5.1, 4.1, 3.5]}}, "in_rev-vdW-DF2": {"bonded": "N to 1 Mo; Si to 3 Mo; H to 1 Mo (×2)", "bonds_to_the_slab_Å": {"N5–Mo(s)": [2.31], "Si10–Mo(s)": [2.55, 2.55, 2.83], "H11–Mo(s)": [1.82], "H13–Mo(s)": [1.82]}, "own_bonds_Å": {"C1–N5": 1.48, "N5–C6": 1.48, "N5–Si10": 1.86, "Si10–H11": 1.72, "Si10–H12": 1.5, "Si10–H13": 1.72}, "bader_charge_e": -0.61, "bader_charges_e": {"C1": 0.3, "N5": -1.34, "C6": 0.3, "Si10": 1.79}, "work_function_eV": {"clean": 4.84, "with_it": 4.24}, "d_band_centre_of_the_bonded_atoms_when_clean_eV": -0.21, "largest_move_of_a_slab_atom_Å": 0.16, "wavenumbers_cm-1": "88 100 142 180 196 249 251 313 340 358 435 450 521 544 697 722 899 1005 1031 1070 1097 1099 1125 1195 1373 1399 1406 1425 1425 1439 1535 1550 2081 2882 2885 2945 2947 2989 2991", "structure_Å": "C1 0.00 0.00 3.13; H2 0.88 -0.66 3.09; H3 -0.24 0.21 4.19; H4 -0.85 -0.53 2.67; N5 0.28 1.26 2.41; C6 1.38 1.94 3.13; H7 2.29 1.33 3.09; H8 1.59 2.92 2.67; H9 1.10 2.10 4.19; Si10 -1.20 2.31 2.03; H11 -0.25 3.73 1.86; H12 -1.76 2.70 3.37; H13 -2.23 0.94 1.86; Mo(s) 0.50 1.11 0.12; Mo(s) -2.34 1.18 0.05; Mo(s) -0.51 3.76 0.05"}, "doubts": ["Some of these results are doubtful; see the notes after them."], "notes_on_the_results": {"doubts": ["In DFT 1 of its 2 starts didn't stay whole, and the lowest of those became SiH2N(CH3)2* + H*, so this minimum may be a high and short-lived one, whose energy is no guide to how strongly the face binds it."]}, "run_times": ["a search for a fragment's poses with the learned potential PET-MAD (77 atoms): 808 s on 16 vCPUs (AMD EPYC).", "relaxations with a learned potential, and not DFT (77 atoms): 18 s on one shared H100.", "rev-vdW-DF2 relaxation of a slab, 3 runs (64 to 77 atoms): 29 to 152 s each on 16 vCPUs (AMD EPYC).", "rev-vdW-DF2 single point on a slab, with a search for lower electronic states, 3 runs (64 to 77 atoms): 20 to 355 s each on 16 vCPUs (AMD EPYC).", "r²SCAN+rVV10 single point on a slab, with a search for lower electronic states, 2 runs (64 to 77 atoms): 166 to 222 s each on 16 vCPUs (AMD EPYC).", "optB88-vdW single point on a slab, with a search for lower electronic states, 2 runs (64 to 77 atoms): 41 to 90 s each on 16 vCPUs (AMD EPYC).", "RPBE single point on a slab, with a search for lower electronic states, 2 runs (64 to 77 atoms): 45 to 62 s each on 16 vCPUs (AMD EPYC).", "rev-vdW-DF2 force constants of an adsorbate by finite differences in the DFT code, 3 runs (77 atoms): 372 to 487 s each on 16 vCPUs (AMD EPYC)."]}